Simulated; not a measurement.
{"formula": "Sc6Ni2Sb", "space_group": "Immm", "property": "plasma frequency and Fermi velocity", "method": {"name": "r²SCAN", "program": "The DFT code and BoltzTraP2 26.3.1", "known_error": "In our tests on 28 metals, its plasma frequencies missed the measured ones by 13% in the median and were mostly too high, most of all in the magnets Fe and FeSn, at 1.7 and 2.6 times the measured."}, "notes": ["BoltzTraP2 interpolated the bands from 677 irreducible k-points. The sums over the Fermi surface are at 300 K, without spin–orbit coupling. The plasma frequency is Drude's, unscreened. All electrons are taken to have one mean free path λ, which isn't calculated. Correlations that make electrons heavier are left out.", "These are the figures of the magnetic order that is given, and can change much with that order."], "caution": "The crystal's structure or ground state is in some doubt; see the notes after the results.", "values": {"plasma_frequency_eV": 1.4, "rms_fermi_velocity_1e5_m_per_s": 1.46, "resistivity_times_mean_free_path_1e-16_ohm_m2": 40.7, "lowest_plasma_frequency_eV": 1.26, "highest_plasma_frequency_eV": 1.52, "resistivity_times_mean_free_path_along_best_axis_1e-16_ohm_m2": 36.8, "resistivity_times_mean_free_path_along_worst_axis_1e-16_ohm_m2": 48.1, "spin_polarisation_of_current_percent": 23}, "structure": {"cell": {"a": 8.753, "b": 8.961, "c": 9.444}, "sites": [["Sc", "8l", 0, 0.2867, 0.2293], ["Sc", "8m", 0.1946, 0, 0.1748], ["Sc", "8n", 0.2966, 0.3173, 0], ["Ni", "4g", 0, 0.1464, 0], ["Ni", "4i", 0, 0, 0.37], ["Sb", "2b", 0, 0.5, 0.5], ["Sb", "2d", 0.5, 0, 0.5]], "relaxed_in": "r²SCAN", "starting_structure": "a calculated one from the Alexandria database"}, "ground_state": {"method": "r²SCAN", "program": "dft", "energy_above_hull_meV_per_atom": 50, "magnetic_order": "ferromagnetic"}, "notes_on_the_results": {"notes": ["The plasma frequency is 1.52 eV along b, 1.42 along c and 1.26 along a, with a root mean square of 1.40.", "The resistivity times λ is 36.8 × 10⁻¹⁶ Ω m² along b, 38.8 along c and 48.1 along a, with a harmonic mean of 40.7.", "The mean plasma frequency is 1.10 eV for the majority spin and 0.87 eV for the minority spin, which add in squares. In these sums the two spins have 0.48 and 0.25 states per eV and atom, with root-mean-square velocities of 1.41 and 1.55 × 10⁵ m/s. With one relaxation time, the current's spin polarisation is 23%, in favour of the majority spin.", "The remaining notes are on the crystal's structure and ground state.", "DFT often gives a metal weak moments that the real one lacks, so this one's may not be real."]}, "run_times": {"this_property": ["r²SCAN single point with band energies, 8 runs (18 atoms, 256 k-points, spin-polarised): from 70 s (bands at 38 k-points) to 4.0 min (bands at 339 k-points) on 16 vCPUs (Intel Xeon), summing to 18 min.", "BoltzTraP2, band interpolation and Boltzmann transport, 4 runs (18 atoms, 23 bands): from 8 s (38 irreducible k-points) to 9 s (677 irreducible k-points) on 4 vCPUs (Intel Xeon), summing to 33 s.", "Together these used 4.9 vCPU-hours."]}}